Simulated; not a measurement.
{"material": "amorphous SiO₂/largely crystalline HfO₂ with an oxide layer of 50% In and 50% Nb", "family": "dipole layers between amorphous silica and largely crystalline hafnia", "design": {"dopant": "Nb", "codopant": "In", "share": 50}, "added_cations_1e14_per_cm2": {"In": 3.63, "Nb": 3.63}, "method": "Learned potentials made this structure. NEP89 quenched the two films, and PET-MAD relaxed them, and then, with every mass set to 25 u, melted the middle of the stack at 5000 K, held it at 3200 K for 4.5 ps, cooled it to 1400 K in 9 ps and then to 100 K, and relaxed it. r²SCAN at 500 eV (PAW, Γ point, dipole correction) then relaxed it for up to 12 steps, towards 0.12 eV/Å. Atoms tagged 0 stayed where the potentials put them, and those tagged 2 moved as one body. The undoped stacks' and crystalline oxides' values were calculated beforehand in the DFT code, with the same PAW files. A threshold shift is the vacuum step of a blank, which is the same stack with a layer of HfO₂, less this stack's.", "check_against_measurements": "This method missed its check: for six elements, differences between mean shifts were 0.32 V off, where 0.25 was allowed and predicting no change gives 0.44. That supports a large change's direction, and not its size. The other quantities are unchecked. No measured shift was compared for In. No measured shift was compared for Nb.", "limits": "There is no silicon channel, gate metal or fixed charge, and the layer was put at the interface by hand. The potentials have no explicit long-range electrostatics. PET-MAD's energies favour large dipoles more than r²SCAN's do, so it probably exaggerates differences between layers. The slab's free faces can set its gap. The melt's height is fixed by an assumed volume for each oxide, which the added thickness mostly repeats.", "note": "This is one small glass. Its step scatters from glass to glass by 0.6 to 1.2 V, depending on the layer, so only the mean of many is a prediction. A state's shares are as the DFT code divides it among the atoms, and another division would give other shares.", "zero_of_the_shifts": "The blank only adds HfO₂ to HfO₂, which should shift nothing, yet its vacuum step lies 0.26 ± 0.05 V from that of the stack with no layer, for an unknown cause. So the zero of these shifts is unsure by about that much, and those from the blank were mostly more negative than the measured ones. This layer's mean shift is negative from the blank and positive from the stack with no layer, so the calculation doesn't show which way it moves a threshold.", "threshold_shift_of_all_cells_V": {"mean": -0.036, "standard_error": 0.068, "cells": 126, "mean_from_the_stack_with_no_layer": 0.229}, "r2SCAN": {"vacuum_step_hafnia_less_silica_eV": -2.206, "slab_gap_eV": 3.386, "highest_filled_state_shares": {"Si": 0.0, "O": 0.95, "Hf": 0.0, "In": 0.03, "Nb": 0.02}, "lowest_empty_state_shares": {"Si": 0.0, "O": 0.45, "Hf": 0.06, "In": 0.19, "Nb": 0.3}, "threshold_shift_V": 0.605, "largest_force_left_eV_per_angstrom": 0.081, "dopants": {"In": {"effective_coordination_number": 4.1, "oxygen_bond_angstrom": 2.082, "share_of_its_oxygens_on_Si": 0.07, "share_of_its_oxygens_on_Hf": 0.53}, "Nb": {"effective_coordination_number": 4.23, "oxygen_bond_angstrom": 1.896, "share_of_its_oxygens_on_Si": 0.06, "share_of_its_oxygens_on_Hf": 0.47}}, "Si_O_Si_bridges": 47, "oxygens_on_one_Si": 2, "O_O_bonds": 0}, "structure_from_the_learned_potentials": {"cell_angstrom": [10.5, 10.5, 29.0], "elements": "Si Si Si Si O Si O O O O O O O O Si O Si O O O O Si Si O Si O Si Si O Si O Si O O Si O O Si Si O Si O O O Si O Si O O O O O O O O Si O O O Si O O O O O O Si O O O Si O O O O Hf Hf Hf O O Hf O Hf O Hf O O Hf O O Hf Hf O O Hf Hf O O Hf Hf O O O O Hf O O Hf O Hf O O Hf O O O O O O O Hf O O O O Hf Hf O O O O O Hf Hf O O O O O O O O Hf Hf In In O O Nb O O In O In Nb O O O Nb O O O O O O Nb O O", "tags": "101101010100101010011001100100000010100100011100110111110010110101011110122222222111122111122121111111221112212121212212111211212211122212122222111111111111111111111111", "positions_angstrom": [[5.466, 9.927, 12.632], [0.029, 0.477, 6.03], [4.374, 1.19, 10.697], [1.443, 1.045, 9.704], [0.359, 4.674, 5.391], [9.37, 2.492, 10.821], [9.82, 3.483, 7.413], [8.682, 1.192, 11.538], [0.684, 6.24, 7.6], [6.877, 9.688, 11.787], [0.181, 1.954, 5.378], [3.672, 9.9, 7.682], [10.332, 7.59, 9.804], [10.15, 7.222, 5.402], [4.524, 3.892, 9.336], [7.643, 7.976, 5.48], [10.307, 6.189, 8.953], [6.54, 6.491, 7.278], [8.519, 3.264, 5.11], [4.984, 10.492, 9.771], [1.478, 8.33, 11.912], [5.299, 6.483, 8.29], [2.772, 0.63, 7.08], [4.139, 4.321, 12.7], [8.33, 10.108, 11.208], [7.267, 3.893, 7.332], [9.726, 9.904, 8.551], [3.078, 4.952, 11.667], [4.418, 3.445, 7.781], [9.18, 8.419, 5.906], [9.658, 9.838, 5.23], [4.358, 3.107, 6.211], [4.987, 6.878, 5.199], [2.139, 1.494, 8.309], [0.161, 4.97, 11.573], [1.559, 10.446, 6.238], [4.254, 8.863, 12.265], [0.732, 6.16, 5.97], [6.57, 6.749, 5.689], [5.281, 7.999, 8.874], [3.713, 6.039, 5.862], [9.44, 8.628, 7.525], [3.912, 6.239, 7.466], [5.019, 2.569, 10.138], [4.264, 9.245, 9.04], [3.34, 6.541, 11.523], [8.556, 4.02, 8.287], [9.779, 0.637, 7.474], [4.917, 0.907, 12.187], [10.107, 6.425, 12.084], [2.232, 6.563, 5.469], [0.336, 2.073, 10.259], [5.46, 5.252, 9.347], [9.435, 9.061, 11.822], [8.448, 3.085, 9.609], [10.481, 7.887, 11.428], [7.074, 5.351, 5.039], [8.817, 5.601, 8.61], [9.616, 3.748, 11.849], [9.993, 3.36, 5.801], [0.431, 5.092, 9.972], [2.73, 1.044, 10.712], [3.708, 4.437, 5.514], [0.625, 10.138, 9.408], [3.584, 1.677, 6.122], [1.587, 4.65, 12.242], [7.146, 3.866, 5.707], [3.193, 4.317, 10.161], [3.052, 8.66, 9.932], [8.475, 9.987, 9.579], [3.044, 8.118, 11.461], [5.812, 2.971, 5.477], [0.762, 2.868, 20.178], [0.744, 6.693, 23.908], [7.748, 6.692, 23.901], [4.248, 0.074, 22.43], [5.997, 2.738, 23.531], [7.747, 0.076, 22.432], [5.997, 4.209, 22.138], [9.499, 6.737, 21.945], [9.496, 2.738, 23.538], [4.118, 8.159, 19.661], [4.375, 9.664, 18.212], [7.771, 2.896, 20.13], [0.662, 9.692, 18.253], [5.998, 6.736, 21.945], [9.498, 4.209, 22.147], [4.286, 4.275, 18.508], [6.17, 8.462, 18.126], [4.25, 5.634, 20.277], [7.71, 9.833, 18.467], [7.748, 5.323, 22.428], [7.743, 3.886, 23.958], [0.81, 5.632, 20.322], [0.747, 5.325, 22.434], [7.786, 4.349, 18.616], [4.168, 2.874, 19.986], [3.985, 8.135, 16.787], [0.712, 4.293, 18.696], [2.478, 1.546, 19.881], [9.516, 2.832, 14.846], [3.924, 3.718, 16.626], [2.494, 1.489, 21.948], [2.496, 9.462, 22.147], [9.521, 1.775, 19.876], [0.703, 0.314, 20.242], [2.51, 10.44, 18.479], [0.745, 0.076, 22.434], [5.999, 1.486, 21.948], [6.016, 7.09, 19.791], [2.493, 6.74, 21.95], [9.5, 3.164, 18.342], [4.247, 5.324, 22.429], [9.564, 5.709, 18.444], [4.249, 6.69, 23.904], [2.716, 2.605, 14.701], [9.496, 9.46, 22.142], [4.248, 3.883, 23.956], [4.254, 0.362, 20.288], [5.998, 9.458, 22.141], [5.967, 1.819, 19.876], [9.724, 9.545, 15.054], [7.792, 8.206, 19.982], [0.746, 1.443, 23.909], [0.675, 4.359, 16.62], [9.5, 7.107, 19.803], [2.497, 2.738, 23.534], [6.061, 3.259, 18.359], [7.746, 9.134, 23.958], [0.744, 9.136, 23.959], [0.859, 8.13, 19.599], [7.657, 5.665, 20.228], [2.537, 6.907, 19.91], [2.496, 7.988, 23.535], [4.248, 9.133, 23.958], [0.747, 3.886, 23.961], [9.283, 8.469, 17.928], [7.747, 1.443, 23.908], [8.075, 4.614, 16.559], [4.246, 1.441, 23.903], [2.497, 4.21, 22.145], [9.496, 1.489, 21.951], [5.997, 7.986, 23.531], [9.496, 7.987, 23.531], [5.958, 0.991, 15.452], [9.551, 1.028, 15.858], [2.506, 5.697, 18.26], [1.038, 0.966, 16.539], [9.485, 7.985, 15.925], [9.957, 6.343, 15.018], [5.946, 0.45, 18.392], [5.807, 7.117, 16.382], [4.094, 0.723, 16.542], [2.385, 6.816, 16.314], [9.635, 4.505, 15.632], [2.872, 5.536, 14.921], [2.318, 2.872, 18.252], [5.586, 2.828, 14.733], [4.368, 4.276, 14.624], [5.565, 5.617, 15.049], [7.669, 0.46, 16.514], [0.971, 8.224, 16.768], [5.765, 9.9, 14.198], [9.547, 0.444, 18.278], [5.869, 5.806, 18.197], [2.69, 2.016, 16.356], [7.773, 0.374, 20.234], [7.681, 7.764, 15.875]]}, "structure_after_r2SCAN": {"cell_angstrom": [10.5, 10.5, 29.0], "elements": "Si Si Si Si O Si O O O O O O O O Si O Si O O O O Si Si O Si O Si Si O Si O Si O O Si O O Si Si O Si O O O Si O Si O O O O O O O O Si O O O Si O O O O O O Si O O O Si O O O O Hf Hf Hf O O Hf O Hf O Hf O O Hf O O Hf Hf O O Hf Hf O O Hf Hf O O O O Hf O O Hf O Hf O O Hf O O O O O O O Hf O O O O Hf Hf O O O O O Hf Hf O O O O O O O O Hf Hf In In O O Nb O O In O In Nb O O O Nb O O O O O O Nb O O", "tags": "101101010100101010011001100100000010100100011100110111110010110101011110122222222111122111122121111111221112212121212212111211212211122212122222111111111111111111111111", "positions_angstrom": [[5.463, 9.891, 12.607], [0.029, 0.477, 6.03], [4.356, 1.181, 10.708], [1.435, 1.048, 9.702], [0.359, 4.674, 5.391], [9.364, 2.492, 10.818], [9.82, 3.483, 7.413], [8.683, 1.184, 11.529], [0.684, 6.24, 7.6], [6.875, 9.684, 11.766], [0.181, 1.954, 5.378], [3.672, 9.9, 7.682], [10.339, 7.584, 9.799], [10.15, 7.222, 5.402], [4.52, 3.888, 9.33], [7.643, 7.976, 5.48], [10.307, 6.184, 8.946], [6.54, 6.491, 7.278], [8.519, 3.264, 5.11], [4.964, 10.476, 9.792], [1.473, 8.32, 11.918], [5.299, 6.483, 8.29], [2.772, 0.63, 7.08], [4.149, 4.289, 12.641], [8.33, 10.102, 11.194], [7.267, 3.893, 7.332], [9.726, 9.904, 8.551], [3.067, 4.934, 11.636], [4.418, 3.445, 7.781], [9.18, 8.419, 5.906], [9.658, 9.838, 5.23], [4.358, 3.107, 6.211], [4.987, 6.878, 5.199], [2.139, 1.494, 8.309], [0.161, 4.963, 11.559], [1.559, 10.446, 6.238], [4.247, 8.83, 12.249], [0.732, 6.16, 5.97], [6.57, 6.749, 5.689], [5.275, 7.996, 8.883], [3.713, 6.039, 5.862], [9.44, 8.628, 7.525], [3.912, 6.239, 7.466], [4.992, 2.564, 10.15], [4.254, 9.239, 9.037], [3.319, 6.524, 11.506], [8.556, 4.02, 8.287], [9.779, 0.637, 7.474], [4.898, 0.876, 12.201], [10.113, 6.418, 12.079], [2.232, 6.563, 5.469], [0.33, 2.079, 10.256], [5.455, 5.248, 9.348], [9.431, 9.052, 11.814], [8.44, 3.089, 9.613], [10.479, 7.88, 11.417], [7.074, 5.351, 5.039], [8.817, 5.601, 8.61], [9.616, 3.746, 11.853], [9.993, 3.36, 5.801], [0.43, 5.086, 9.964], [2.713, 1.035, 10.722], [3.708, 4.437, 5.514], [0.618, 10.14, 9.417], [3.584, 1.677, 6.122], [1.584, 4.632, 12.231], [7.146, 3.866, 5.707], [3.171, 4.314, 10.128], [3.034, 8.651, 9.92], [8.47, 9.982, 9.571], [3.03, 8.1, 11.443], [5.812, 2.971, 5.477], [0.804, 2.842, 20.113], [0.774, 6.695, 23.828], [7.777, 6.695, 23.821], [4.277, 0.076, 22.35], [6.026, 2.741, 23.451], [7.776, 0.078, 22.352], [6.026, 4.211, 22.058], [9.529, 6.74, 21.865], [9.526, 2.74, 23.457], [4.136, 8.123, 19.534], [4.398, 9.63, 18.073], [7.791, 2.875, 20.058], [0.701, 9.672, 18.186], [6.028, 6.739, 21.865], [9.527, 4.212, 22.066], [4.328, 4.242, 18.412], [6.206, 8.423, 18.019], [4.281, 5.616, 20.194], [7.741, 9.792, 18.386], [7.777, 5.326, 22.348], [7.772, 3.888, 23.878], [0.845, 5.604, 20.24], [0.777, 5.328, 22.353], [7.826, 4.304, 18.533], [4.199, 2.858, 19.896], [4.036, 8.119, 16.656], [0.747, 4.241, 18.621], [2.52, 1.52, 19.802], [9.564, 2.696, 14.711], [3.955, 3.651, 16.547], [2.523, 1.492, 21.868], [2.525, 9.464, 22.067], [9.548, 1.74, 19.804], [0.735, 0.296, 20.169], [2.55, 10.403, 18.415], [0.774, 0.078, 22.353], [6.028, 1.488, 21.868], [6.036, 7.061, 19.694], [2.523, 6.743, 21.87], [9.533, 3.129, 18.316], [4.276, 5.327, 22.349], [9.61, 5.677, 18.348], [4.278, 6.693, 23.823], [2.722, 2.541, 14.629], [9.525, 9.463, 22.062], [4.277, 3.886, 23.876], [4.292, 0.355, 20.223], [6.027, 9.461, 22.061], [5.995, 1.789, 19.79], [9.797, 9.436, 14.986], [7.808, 8.18, 19.895], [0.776, 1.446, 23.828], [0.685, 4.156, 16.538], [9.529, 7.077, 19.705], [2.526, 2.74, 23.453], [6.098, 3.219, 18.273], [7.775, 9.137, 23.878], [0.773, 9.138, 23.879], [0.893, 8.104, 19.542], [7.692, 5.645, 20.133], [2.56, 6.876, 19.821], [2.525, 7.991, 23.455], [4.277, 9.135, 23.877], [0.776, 3.888, 23.881], [9.334, 8.421, 17.872], [7.776, 1.446, 23.827], [8.178, 4.482, 16.465], [4.276, 1.444, 23.822], [2.526, 4.213, 22.064], [9.526, 1.492, 21.871], [6.027, 7.989, 23.451], [9.525, 7.99, 23.451], [5.986, 0.949, 15.386], [9.593, 0.907, 15.727], [2.532, 5.668, 18.162], [1.06, 0.893, 16.479], [9.575, 7.885, 15.882], [10.11, 6.25, 15.022], [5.978, 0.406, 18.31], [5.864, 7.095, 16.269], [4.111, 0.677, 16.459], [2.438, 6.798, 16.203], [9.703, 4.375, 15.49], [2.889, 5.461, 14.852], [2.349, 2.828, 18.181], [5.605, 2.775, 14.65], [4.406, 4.235, 14.557], [5.604, 5.57, 14.972], [7.706, 0.372, 16.417], [1.04, 8.186, 16.741], [5.774, 9.823, 14.176], [9.567, 0.404, 18.213], [5.899, 5.773, 18.098], [2.694, 1.967, 16.281], [7.798, 0.352, 20.158], [7.782, 7.623, 15.829]]}, "run_times": ["melt and quench of 2 cells with the learned potential PET-MAD, 64 runs (168 atoms): 4,223 to 6,777 s each on 4 vCPUs (AMD EPYC).", "r²SCAN relaxation, 127 runs (168 atoms): 143 to 1,041 s each on 16 vCPUs (AMD EPYC, Intel Xeon).", "HSE06 single point, 4 runs (168 atoms): 606 to 761 s each on 16 vCPUs (AMD EPYC, Intel Xeon)."]}